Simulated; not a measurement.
{"formula": "Sc4Mn3Al16", "space_group": "P4/mmm", "property": "magnetic moments under pressure", "method": {"name": "r²SCAN, from cells of slightly less and more volume with the shape and atoms relaxed, at 0 K", "program": "dft", "known_error": "In our tests of r²SCAN on three strongly magnetic metals, the net moment's fall with pressure was within 12% of the measured one in two of them, but three times too small in YFe₂, and in 29 crystals whose d ln m/d ln V was 1 or more, another meta-GGA found no magnetic order in half, and typically differed by a factor of two in the rest."}, "notes": ["The remaining notes are on the crystal's structure and ground state.", "r²SCAN can give a metal moments that are too large, or that the real one lacks, and can choose the wrong order."], "caution": "The crystal's structure or ground state is in some doubt; see the notes after the results.", "structure": {"cell": {"a": 5.95, "c": 11.059}, "sites": [["Sc", "4i", 0, 0.5, 0.1843], ["Mn", "1a", 0, 0, 0], ["Mn", "2e", 0, 0.5, 0.5], ["Al", "2g", 0, 0, 0.2135], ["Al", "2h", 0.5, 0.5, 0.1918], ["Al", "4j", 0.2795, 0.2795, 0], ["Al", "8r", 0.2521, 0.2521, 0.3731]], "relaxed_in": "r²SCAN", "starting_structure": "a calculated one from the Alexandria database"}, "values": {"log_moment_slope_with_log_volume": 1.57, "hydrostatic_bulk_modulus_GPa": 88.5}, "ground_state": {"method": "r²SCAN", "program": "dft", "energy_above_hull_meV_per_atom": 101, "magnetic_order": "antiferromagnetic"}, "notes_on_the_results": {"notes": ["With 2% less and more volume (steps of 0.02 in ln V), and the shape and atoms relaxed, in the same magnetic order, the pressure changes by +1.84 and −1.69 GPa, which is a bulk modulus of 88.5 GPa. Each 1% of volume changes a by 0.35% and c by 0.30%.", "The integral of the spin density's size, which is 0.44 μB per atom, changes by −3.14% when squeezed and by +3.13% when stretched, so d ln m/d ln V is 1.57.", "The remaining notes are on the crystal's structure and ground state.", "In its magnetic order, a distortion shifts atoms by up to 0.02 Å, which is averaged out in the structure that is given."]}, "run_times": {"this_property": ["r²SCAN relaxation in a fixed cell, 7 runs (46 atoms, 144 k-points, spin-polarised): from 83 s (2 steps) to 3.2 min (4 steps) on 16 vCPUs (Intel Xeon), summing to 15 min."]}}